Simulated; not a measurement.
{"material": "amorphous Ge₀.₆Sc₀.₄O₁.₈ on GaN", "family": "amorphous insulators on GaN and silicon carbide", "design": {"channel": "GaN", "host": "Ge", "guest": "Sc", "share": 0.4, "nitrogen": 0}, "what": "one periodic stack of amorphous Ge₀.₆Sc₀.₄O₁.₈ and GaN(0001), with two interfaces", "formula": "Ga120Sc16Ge24H18N120O81", "method": "Quenched from the melt with the learned potential PET-MAD, and partly relaxed in r²SCAN with the channel's inner planes held. The barriers use this stack's line-up, HSE06 edges for the channel, and dielectric-dependent PBE0 edges for the vibrating glass. The channel is two mirrored halves, whose backs are capped with hydrogen and face each other across a gap.", "check_against_measurements": {"summary": "Barriers for holes were compared with 18 photoemission values from three groups, mostly of simple oxides on GaN. A change of insulator within one group's values was 0.63 eV off, against 1.03 eV for predicting no change, but among the metal oxides alone it was hardly better than predicting no change. Barriers for electrons failed the same check (1.6 eV off, no better than no change), and oxynitrides, the interface's own dipole and the other properties are unchecked.", "properties": {"barrier for holes": {"bar": "missed, with an error in a change of 0.63 eV, where 0.5 was allowed and predicting no change gives 1.03", "least_change_taken_as_resolved": "0.65 eV"}}, "failed": {"barrier for electrons": "an error in a change of 1.63 eV, against a bar of 0.50 and 1.60 for predicting no change"}}, "known_limit": "Against 12 measured cases on GaN and SiC, ten of this method's conduction edges were within about 0.8 eV, as often high as low. MgO's was about 3 eV too low, and that of an oxide of Al and Ti 1.5 eV too high. So a change in the barrier for electrons between insulators was no better than predicting none.", "caveats": ["By our own rule, a cell is partly crystallised if its cations' strongest Bragg peak is over half a perfect crystal's. Glassy ones have 0.15 to 0.4 of it, and some lie between.", "The hybrid's gaps of these glasses can miss those of real films by about 2 eV either way. Silica's is 9.9 eV against a measured 8.9 (Afanas'ev and Stesmans, 2000), and MgO's barriers on GaN are 2.3 eV for holes and 0.1 for electrons, against a measured 1.2 and 2.8 (Supardan and colleagues, 2019)."], "quench_ps": 14.1, "partly_crystallised": false, "strongest_bragg_peak_of_the_cations": 0.228, "barriers_ev": {"electrons": 1.549, "holes": 1.407}, "r2scan_gap_at_one_k_point_ev": 2.428, "largest_force_left_ev_angstrom": 0.091, "structure_from_learned_potential": {"lattice_angstrom": [[9.567, 5.524, 0.0], [-9.567, 5.524, 0.0], [0.0, 0.0, 45.369]], "sites_fractional": [["Ga", 0.001, 0.4948, 0.6213], ["Ga", 0.1666, 0.8327, 0.6174], ["Ga", 0.0013, 0.9994, 0.6191], ["Ga", 0.1729, 0.3363, 0.6176], ["Ga", 0.3366, 0.6697, 0.6158], ["Ga", 0.3345, 0.1649, 0.6175], ["Ga", 0.5052, 0.502, 0.6164], ["Ga", 0.6718, 0.8335, 0.6173], ["Ga", 0.5005, 0.9972, 0.6171], ["Ga", 0.6606, 0.3264, 0.6206], ["Ga", 0.835, 0.6655, 0.6184], ["Ga", 0.8343, 0.165, 0.6179], ["N", 0.1653, 0.6629, 0.605], ["N", 0.3336, 0.9988, 0.6035], ["N", 0.1677, 0.1668, 0.6047], ["N", 0.3367, 0.5027, 0.6035], ["N", 0.5042, 0.8328, 0.6032], ["N", 0.5004, 0.3326, 0.604], ["N", 0.6716, 0.6671, 0.6034], ["N", 0.8378, 0.0008, 0.6039], ["N", 0.6665, 0.1655, 0.6044], ["N", 0.8323, 0.4948, 0.6068], ["N", 0.9992, 0.8328, 0.6039], ["N", 0.0043, 0.3328, 0.6045], ["Ga", 0.1655, 0.6655, 0.5615], ["Ga", 0.3332, 0.9998, 0.5609], ["Ga", 0.1664, 0.1664, 0.5614], ["Ga", 0.3336, 0.5001, 0.5606], ["Ga", 0.501, 0.8336, 0.5606], ["Ga", 0.5005, 0.333, 0.5611], ["Ga", 0.6679, 0.6671, 0.5608], ["Ga", 0.8345, 0.0005, 0.5612], ["Ga", 0.6668, 0.167, 0.5615], ["Ga", 0.8332, 0.4988, 0.5625], ["Ga", 0.9995, 0.8335, 0.5612], ["Ga", 0.0006, 0.3336, 0.5616], ["N", 0.0, 0.5, 0.5471], ["N", 0.1667, 0.8333, 0.5471], ["N", 0.0, 0.0, 0.5471], ["N", 0.1667, 0.3333, 0.5471], ["N", 0.3333, 0.6667, 0.5471], ["N", 0.3333, 0.1667, 0.5471], ["N", 0.5, 0.5, 0.5471], ["N", 0.6667, 0.8333, 0.5471], ["N", 0.5, 0.0, 0.5471], ["N", 0.6667, 0.3333, 0.5471], ["N", 0.8333, 0.6667, 0.5471], ["N", 0.8333, 0.1667, 0.5471], ["Ga", 0.0, 0.5, 0.5039], ["Ga", 0.1667, 0.8333, 0.5039], ["Ga", 0.0, 0.0, 0.5039], ["Ga", 0.1667, 0.3333, 0.5039], ["Ga", 0.3333, 0.6667, 0.5039], ["Ga", 0.3333, 0.1667, 0.5039], ["Ga", 0.5, 0.5, 0.5039], ["Ga", 0.6667, 0.8333, 0.5039], ["Ga", 0.5, 0.0, 0.5039], ["Ga", 0.6667, 0.3333, 0.5039], ["Ga", 0.8333, 0.6667, 0.5039], ["Ga", 0.8333, 0.1667, 0.5039], ["N", 0.1667, 0.6667, 0.4898], ["N", 0.3333, 1.0, 0.4898], ["N", 0.1667, 0.1667, 0.4898], ["N", 0.3333, 0.5, 0.4898], ["N", 0.5, 0.8333, 0.4898], ["N", 0.5, 0.3333, 0.4898], ["N", 0.6667, 0.6667, 0.4898], ["N", 0.8333, 1.0, 0.4898], ["N", 0.6667, 0.1667, 0.4898], ["N", 0.8333, 0.5, 0.4898], ["N", 0.0, 0.8333, 0.4898], ["N", 1.0, 0.3333, 0.4898], ["Ga", 0.1667, 0.6667, 0.4467], ["Ga", 0.3333, 1.0, 0.4467], ["Ga", 0.1667, 0.1667, 0.4467], ["Ga", 0.3333, 0.5, 0.4467], ["Ga", 0.5, 0.8333, 0.4467], ["Ga", 0.5, 0.3333, 0.4467], ["Ga", 0.6667, 0.6667, 0.4467], ["Ga", 0.8333, 1.0, 0.4467], ["Ga", 0.6667, 0.1667, 0.4467], ["Ga", 0.8333, 0.5, 0.4467], ["Ga", 0.0, 0.8333, 0.4467], ["Ga", 1.0, 0.3333, 0.4467], ["N", 0.0, 0.5, 0.4326], ["N", 0.1667, 0.8333, 0.4326], ["N", 0.0, 0.0, 0.4326], ["N", 0.1667, 0.3333, 0.4326], ["N", 0.3333, 0.6667, 0.4326], ["N", 0.3333, 0.1667, 0.4326], ["N", 0.5, 0.5, 0.4326], ["N", 0.6667, 0.8333, 0.4326], ["N", 0.5, 0.0, 0.4326], ["N", 0.6667, 0.3333, 0.4326], ["N", 0.8333, 0.6667, 0.4326], ["N", 0.8333, 0.1667, 0.4326], ["Ga", 0.0, 0.5, 0.3895], ["Ga", 0.1667, 0.8333, 0.3895], ["Ga", 0.0, 0.0, 0.3895], ["Ga", 0.1667, 0.3333, 0.3895], ["Ga", 0.3333, 0.6667, 0.3895], ["Ga", 0.3333, 0.1667, 0.3895], ["Ga", 0.5, 0.5, 0.3895], ["Ga", 0.6667, 0.8333, 0.3895], ["Ga", 0.5, 0.0, 0.3895], ["Ga", 0.6667, 0.3333, 0.3895], ["Ga", 0.8333, 0.6667, 0.3895], ["Ga", 0.8333, 0.1667, 0.3895], ["N", 0.1667, 0.6667, 0.3753], ["N", 0.3333, 1.0, 0.3753], ["N", 0.1667, 0.1667, 0.3753], ["N", 0.3333, 0.5, 0.3753], ["N", 0.5, 0.8333, 0.3753], ["N", 0.5, 0.3333, 0.3753], ["N", 0.6667, 0.6667, 0.3753], ["N", 0.8333, 1.0, 0.3753], ["N", 0.6667, 0.1667, 0.3753], ["N", 0.8333, 0.5, 0.3753], ["N", 0.0, 0.8333, 0.3753], ["N", 1.0, 0.3333, 0.3753], ["H", 0.3333, 1.0, 0.3529], ["H", 0.1667, 0.1667, 0.3529], ["H", 0.3333, 0.5, 0.3529], ["H", 0.5, 0.8333, 0.3529], ["H", 0.6667, 0.6667, 0.3529], ["H", 0.6667, 0.1667, 0.3529], ["H", 0.8333, 0.5, 0.3529], ["H", 0.0, 0.8333, 0.3529], ["H", 1.0, 0.3333, 0.3529], ["Ga", 0.0035, 0.5061, 0.0013], ["Ga", 0.1646, 0.8301, 0.0001], ["Ga", 0.991, 0.9946, 0.9991], ["Ga", 0.1719, 0.3324, 0.0006], ["Ga", 0.3354, 0.6687, 0.9994], ["Ga", 0.3355, 0.1678, 0.0027], ["Ga", 0.5014, 0.4995, 0.9998], ["Ga", 0.6642, 0.8427, 0.999], ["Ga", 0.4993, 0.005, 0.998], ["Ga", 0.6718, 0.336, 0.0009], ["Ga", 0.836, 0.6672, 0.0012], ["Ga", 0.8386, 0.1687, 0.002], ["N", 0.17, 0.6678, 0.015], ["N", 0.3312, 0.9986, 0.014], ["N", 0.1623, 0.1616, 0.0135], ["N", 0.3358, 0.5012, 0.014], ["N", 0.4972, 0.8384, 0.0142], ["N", 0.5045, 0.3367, 0.015], ["N", 0.6675, 0.6713, 0.012], ["N", 0.8312, 0.9993, 0.0156], ["N", 0.6678, 0.1665, 0.0137], ["N", 0.836, 0.5024, 0.0151], ["N", 0.0013, 0.8348, 0.0144], ["N", 0.0072, 0.3396, 0.0141], ["Ga", 0.1677, 0.667, 0.0574], ["Ga", 0.3334, 0.999, 0.0571], ["Ga", 0.1652, 0.1654, 0.0571], ["Ga", 0.3337, 0.5007, 0.057], ["Ga", 0.4997, 0.8344, 0.0568], ["Ga", 0.5012, 0.3345, 0.0576], ["Ga", 0.6666, 0.6678, 0.0564], ["Ga", 0.8329, 0.9992, 0.0577], ["Ga", 0.6661, 0.1658, 0.057], ["Ga", 0.8338, 0.5002, 0.0578], ["Ga", 0.0008, 0.8342, 0.0572], ["Ga", 0.0014, 0.3346, 0.0573], ["N", 0.0, 0.5, 0.0714], ["N", 0.1667, 0.8333, 0.0714], ["N", 0.0, 0.0, 0.0714], ["N", 0.1667, 0.3333, 0.0714], ["N", 0.3333, 0.6667, 0.0714], ["N", 0.3333, 0.1667, 0.0714], ["N", 0.5, 0.5, 0.0714], ["N", 0.6667, 0.8333, 0.0714], ["N", 0.5, 0.0, 0.0714], ["N", 0.6667, 0.3333, 0.0714], ["N", 0.8333, 0.6667, 0.0714], ["N", 0.8333, 0.1667, 0.0714], ["Ga", 0.0, 0.5, 0.1145], ["Ga", 0.1667, 0.8333, 0.1145], ["Ga", 0.0, 0.0, 0.1145], ["Ga", 0.1667, 0.3333, 0.1145], ["Ga", 0.3333, 0.6667, 0.1145], ["Ga", 0.3333, 0.1667, 0.1145], ["Ga", 0.5, 0.5, 0.1145], ["Ga", 0.6667, 0.8333, 0.1145], ["Ga", 0.5, 0.0, 0.1145], ["Ga", 0.6667, 0.3333, 0.1145], ["Ga", 0.8333, 0.6667, 0.1145], ["Ga", 0.8333, 0.1667, 0.1145], ["N", 0.1667, 0.6667, 0.1286], ["N", 0.3333, 1.0, 0.1286], ["N", 0.1667, 0.1667, 0.1286], ["N", 0.3333, 0.5, 0.1286], ["N", 0.5, 0.8333, 0.1286], ["N", 0.5, 0.3333, 0.1286], ["N", 0.6667, 0.6667, 0.1286], ["N", 0.8333, 1.0, 0.1286], ["N", 0.6667, 0.1667, 0.1286], ["N", 0.8333, 0.5, 0.1286], ["N", 0.0, 0.8333, 0.1286], ["N", 1.0, 0.3333, 0.1286], ["Ga", 0.1667, 0.6667, 0.1717], ["Ga", 0.3333, 1.0, 0.1717], ["Ga", 0.1667, 0.1667, 0.1717], ["Ga", 0.3333, 0.5, 0.1717], ["Ga", 0.5, 0.8333, 0.1717], ["Ga", 0.5, 0.3333, 0.1717], ["Ga", 0.6667, 0.6667, 0.1717], ["Ga", 0.8333, 1.0, 0.1717], ["Ga", 0.6667, 0.1667, 0.1717], ["Ga", 0.8333, 0.5, 0.1717], ["Ga", 0.0, 0.8333, 0.1717], ["Ga", 1.0, 0.3333, 0.1717], ["N", 0.0, 0.5, 0.1858], ["N", 0.1667, 0.8333, 0.1858], ["N", 0.0, 0.0, 0.1858], ["N", 0.1667, 0.3333, 0.1858], ["N", 0.3333, 0.6667, 0.1858], ["N", 0.3333, 0.1667, 0.1858], ["N", 0.5, 0.5, 0.1858], ["N", 0.6667, 0.8333, 0.1858], ["N", 0.5, 0.0, 0.1858], ["N", 0.6667, 0.3333, 0.1858], ["N", 0.8333, 0.6667, 0.1858], ["N", 0.8333, 0.1667, 0.1858], ["Ga", 0.0, 0.5, 0.229], ["Ga", 0.1667, 0.8333, 0.229], ["Ga", 0.0, 0.0, 0.229], ["Ga", 0.1667, 0.3333, 0.229], ["Ga", 0.3333, 0.6667, 0.229], ["Ga", 0.3333, 0.1667, 0.229], ["Ga", 0.5, 0.5, 0.229], ["Ga", 0.6667, 0.8333, 0.229], ["Ga", 0.5, 0.0, 0.229], ["Ga", 0.6667, 0.3333, 0.229], ["Ga", 0.8333, 0.6667, 0.229], ["Ga", 0.8333, 0.1667, 0.229], ["N", 0.1667, 0.6667, 0.2431], ["N", 0.3333, 1.0, 0.2431], ["N", 0.1667, 0.1667, 0.2431], ["N", 0.3333, 0.5, 0.2431], ["N", 0.5, 0.8333, 0.2431], ["N", 0.5, 0.3333, 0.2431], ["N", 0.6667, 0.6667, 0.2431], ["N", 0.8333, 1.0, 0.2431], ["N", 0.6667, 0.1667, 0.2431], ["N", 0.8333, 0.5, 0.2431], ["N", 0.0, 0.8333, 0.2431], ["N", 1.0, 0.3333, 0.2431], ["H", 0.3333, 1.0, 0.2656], ["H", 0.1667, 0.1667, 0.2656], ["H", 0.3333, 0.5, 0.2656], ["H", 0.5, 0.8333, 0.2656], ["H", 0.6667, 0.6667, 0.2656], ["H", 0.6667, 0.1667, 0.2656], ["H", 0.8333, 0.5, 0.2656], ["H", 0.0, 0.8333, 0.2656], ["H", 1.0, 0.3333, 0.2656], ["O", 0.8573, 0.6924, 0.6594], ["O", 0.2943, 0.8078, 0.7049], ["O", 0.3253, 0.9857, 0.9118], ["O", 0.8337, 0.1631, 0.6577], ["O", 0.8126, 0.7575, 0.8213], ["O", 0.3304, 0.7649, 0.7942], ["Ge", 0.0466, 0.8622, 0.6771], ["O", 0.6691, 0.0468, 0.8927], ["O", 0.7106, 0.748, 0.9201], ["O", 0.6367, 0.8682, 0.9598], ["Ge", 0.746, 0.353, 0.9259], ["O", 0.2775, 0.0778, 0.8602], ["Ge", 0.8435, 0.9444, 0.867], ["O", 0.8955, 0.0379, 0.9011], ["O", 0.8695, 0.0817, 0.8425], ["Ge", 0.2967, 0.9568, 0.7193], ["Ge", 0.4808, 0.23, 0.683], ["O", 0.8226, 0.2982, 0.7106], ["Ge", 0.5582, 0.8915, 0.8752], ["Sc", 0.4532, 0.2502, 0.8708], ["Sc", 0.0829, 0.5628, 0.8718], ["O", 0.7233, 0.61, 0.767], ["O", 0.6411, 0.9207, 0.799], ["O", 0.4802, 0.0553, 0.7918], ["O", 0.453, 0.7854, 0.9046], ["O", 0.0029, 0.4659, 0.6615], ["O", 0.7898, 0.4968, 0.8187], ["O", 0.3792, 0.5482, 0.7092], ["O", 0.5209, 0.6538, 0.7601], ["Ge", 0.6968, 0.8472, 0.6941], ["O", 0.0029, 0.7352, 0.7901], ["O", 0.0086, 0.5138, 0.9596], ["O", 0.0367, 0.2545, 0.6996], ["O", 0.9283, 0.9547, 0.9601], ["O", 0.1883, 0.327, 0.9584], ["O", 0.0974, 0.2149, 0.7978], ["Sc", 0.0268, 0.3569, 0.9415], ["Ge", 0.263, 0.4225, 0.8752], ["Ge", 0.9426, 0.1306, 0.7281], ["O", 0.6646, 0.8204, 0.8633], ["O", 0.4725, 0.0229, 0.957], ["O", 0.3585, 0.6702, 0.6586], ["Ge", 0.3426, 0.3533, 0.9389], ["O", 0.3522, 0.6807, 0.9591], ["Sc", 0.1593, 0.6884, 0.7715], ["O", 0.4633, 0.1, 0.7101], ["O", 0.8521, 0.9698, 0.7105], ["O", 0.6839, 0.3424, 0.9612], ["Ge", 0.4419, 0.1836, 0.7829], ["Ge", 0.4789, 0.9076, 0.8079], ["O", 0.8763, 0.9364, 0.7737], ["Ge", 0.8414, 0.575, 0.7846], ["Sc", 0.858, 0.0981, 0.7973], ["Sc", 0.3269, 0.8209, 0.934], ["O", 0.1555, 0.7948, 0.96], ["O", 0.7071, 0.4713, 0.7127], ["Ge", 0.7647, 0.3326, 0.8296], ["O", 0.6282, 0.3024, 0.661], ["Ge", 0.9197, 0.3072, 0.6803], ["O", 0.359, 0.2012, 0.9627], ["O", 0.371, 0.3665, 0.857], ["Ge", 0.3514, 0.5615, 0.7474], ["Sc", 0.7014, 0.7723, 0.7873], ["O", 0.1472, 0.6992, 0.9077], ["Ge", 0.7947, 0.6312, 0.6958], ["Sc", 0.5116, 0.6797, 0.9337], ["Sc", 0.9206, 0.229, 0.8781], ["Sc", 0.761, 0.0337, 0.9327], ["Ge", 0.8665, 0.8076, 0.9378], ["O", 0.0723, 0.7455, 0.8507], ["O", 0.3478, 0.2387, 0.9123], ["O", 0.224, 0.36, 0.6589], ["O", 0.3429, 0.3974, 0.7564], ["O", 0.4594, 0.9043, 0.8466], ["O", 0.2008, 0.8659, 0.7508], ["O", 0.1945, 0.5502, 0.7521], ["O", 0.0323, 0.0026, 0.6603], ["O", 0.0791, 0.4096, 0.9004], ["O", 0.7861, 0.2442, 0.7997], ["Ge", 0.3691, 0.5181, 0.6721], ["O", 0.8647, 0.6694, 0.9603], ["O", 0.3554, 0.2528, 0.8044], ["O", 0.515, 0.5265, 0.6567], ["O", 0.6891, 0.8479, 0.6567], ["O", 0.6028, 0.2549, 0.8459], ["O", 0.2877, 0.1178, 0.7594], ["O", 0.5531, 0.8573, 0.7063], ["O", 0.1778, 0.9984, 0.7023], ["O", 0.9058, 0.3787, 0.8546], ["O", 0.5757, 0.2503, 0.9101], ["O", 0.6747, 0.6855, 0.7069], ["Sc", 0.7791, 0.306, 0.7516], ["O", 0.8326, 0.2588, 0.9187], ["Ge", 0.4258, 0.8343, 0.6804], ["Sc", 0.1964, 0.191, 0.6883], ["O", 0.585, 0.3141, 0.7629], ["O", 0.4852, 0.4952, 0.9584], ["O", 0.0989, 0.1362, 0.7402], ["O", 0.1142, 0.2544, 0.8665], ["O", 0.3539, 0.4806, 0.9109], ["Ge", 0.2263, 0.2382, 0.7725], ["Ge", 0.4248, 0.1361, 0.9338], ["Ge", 0.9901, 0.8175, 0.8278], ["O", 0.9212, 0.5015, 0.7634], ["O", 0.9595, 0.7619, 0.7096], ["O", 0.1075, 0.977, 0.8088], ["O", 0.4083, 0.3148, 0.7043], ["O", 0.2479, 0.5562, 0.858], ["O", 0.8602, 0.1707, 0.7551], ["Ge", 0.0087, 0.659, 0.9363], ["O", 0.884, 0.1771, 0.9634], ["O", 0.9979, 0.8081, 0.916], ["Sc", 0.5608, 0.4791, 0.7383], ["O", 0.9926, 0.9266, 0.8612], ["Sc", 0.0623, 0.9367, 0.7657], ["Sc", 0.186, 0.1645, 0.8369], ["Sc", 0.1548, 0.8998, 0.8837], ["O", 0.3323, 0.1643, 0.6584], ["O", 0.4726, 0.9702, 0.6567], ["O", 0.8661, 0.5212, 0.9124], ["O", 0.1479, 0.8138, 0.6571]]}, "structure_after_r2scan": {"lattice_angstrom": [[9.567, 5.524, 0.0], [-9.567, 5.524, 0.0], [0.0, 0.0, 45.369]], "sites_fractional": [["Ga", 0.9991, 0.4939, 0.6214], ["Ga", 0.1647, 0.8316, 0.6176], ["Ga", 0.0, 0.9982, 0.6189], ["Ga", 0.1709, 0.3351, 0.6178], ["Ga", 0.3351, 0.6687, 0.6162], ["Ga", 0.3326, 0.1639, 0.6178], ["Ga", 0.5033, 0.501, 0.6167], ["Ga", 0.6699, 0.833, 0.6177], ["Ga", 0.4983, 0.9955, 0.6175], ["Ga", 0.6579, 0.3249, 0.6208], ["Ga", 0.8328, 0.6643, 0.6184], ["Ga", 0.8323, 0.1645, 0.6183], ["N", 0.1641, 0.6622, 0.6051], ["N", 0.3317, 0.9978, 0.6037], ["N", 0.1662, 0.1661, 0.6047], ["N", 0.335, 0.5018, 0.6037], ["N", 0.5022, 0.8316, 0.6033], ["N", 0.4985, 0.3318, 0.604], ["N", 0.6697, 0.6668, 0.6036], ["N", 0.8361, 0.0001, 0.6042], ["N", 0.6642, 0.1642, 0.6046], ["N", 0.8303, 0.4937, 0.6068], ["N", 0.9974, 0.8315, 0.6039], ["N", 0.0027, 0.332, 0.6046], ["Ga", 0.1654, 0.6655, 0.5616], ["Ga", 0.3331, 0.9998, 0.5611], ["Ga", 0.1664, 0.1664, 0.5614], ["Ga", 0.3334, 0.5001, 0.5608], ["Ga", 0.5007, 0.8335, 0.5607], ["Ga", 0.5003, 0.3329, 0.5613], ["Ga", 0.6676, 0.6672, 0.561], ["Ga", 0.8342, 0.0004, 0.5614], ["Ga", 0.6663, 0.1668, 0.5616], ["Ga", 0.8327, 0.4986, 0.5626], ["Ga", 0.9994, 0.8333, 0.5612], ["Ga", 0.0005, 0.3335, 0.5617], ["N", 0.0, 0.5, 0.5471], ["N", 0.1667, 0.8333, 0.5471], ["N", 0.0, 0.0, 0.5471], ["N", 0.1667, 0.3333, 0.5471], ["N", 0.3333, 0.6667, 0.5471], ["N", 0.3333, 0.1667, 0.5471], ["N", 0.5, 0.5, 0.5471], ["N", 0.6667, 0.8333, 0.5471], ["N", 0.5, 0.0, 0.5471], ["N", 0.6667, 0.3333, 0.5471], ["N", 0.8333, 0.6667, 0.5471], ["N", 0.8333, 0.1667, 0.5471], ["Ga", 0.0, 0.5, 0.5039], ["Ga", 0.1667, 0.8333, 0.5039], ["Ga", 0.0, 0.0, 0.5039], ["Ga", 0.1667, 0.3333, 0.5039], ["Ga", 0.3333, 0.6667, 0.5039], ["Ga", 0.3333, 0.1667, 0.5039], ["Ga", 0.5, 0.5, 0.5039], ["Ga", 0.6667, 0.8333, 0.5039], ["Ga", 0.5, 0.0, 0.5039], ["Ga", 0.6667, 0.3333, 0.5039], ["Ga", 0.8333, 0.6667, 0.5039], ["Ga", 0.8333, 0.1667, 0.5039], ["N", 0.1667, 0.6667, 0.4898], ["N", 0.3333, 1.0, 0.4898], ["N", 0.1667, 0.1667, 0.4898], ["N", 0.3333, 0.5, 0.4898], ["N", 0.5, 0.8333, 0.4898], ["N", 0.5, 0.3333, 0.4898], ["N", 0.6667, 0.6667, 0.4898], ["N", 0.8333, 1.0, 0.4898], ["N", 0.6667, 0.1667, 0.4898], ["N", 0.8333, 0.5, 0.4898], ["N", 0.0, 0.8333, 0.4898], ["N", 1.0, 0.3333, 0.4898], ["Ga", 0.1667, 0.6667, 0.4467], ["Ga", 0.3333, 1.0, 0.4467], ["Ga", 0.1667, 0.1667, 0.4467], ["Ga", 0.3333, 0.5, 0.4467], ["Ga", 0.5, 0.8333, 0.4467], ["Ga", 0.5, 0.3333, 0.4467], ["Ga", 0.6667, 0.6667, 0.4467], ["Ga", 0.8333, 1.0, 0.4467], ["Ga", 0.6667, 0.1667, 0.4467], ["Ga", 0.8333, 0.5, 0.4467], ["Ga", 0.0, 0.8333, 0.4467], ["Ga", 1.0, 0.3333, 0.4467], ["N", 0.0, 0.5, 0.4326], ["N", 0.1667, 0.8333, 0.4326], ["N", 0.0, 0.0, 0.4326], ["N", 0.1667, 0.3333, 0.4326], ["N", 0.3333, 0.6667, 0.4326], ["N", 0.3333, 0.1667, 0.4326], ["N", 0.5, 0.5, 0.4326], ["N", 0.6667, 0.8333, 0.4326], ["N", 0.5, 0.0, 0.4326], ["N", 0.6667, 0.3333, 0.4326], ["N", 0.8333, 0.6667, 0.4326], ["N", 0.8333, 0.1667, 0.4326], ["Ga", 0.0, 0.5, 0.3895], ["Ga", 0.1667, 0.8333, 0.3895], ["Ga", 0.0, 0.0, 0.3895], ["Ga", 0.1667, 0.3333, 0.3895], ["Ga", 0.3333, 0.6667, 0.3895], ["Ga", 0.3333, 0.1667, 0.3895], ["Ga", 0.5, 0.5, 0.3895], ["Ga", 0.6667, 0.8333, 0.3895], ["Ga", 0.5, 0.0, 0.3895], ["Ga", 0.6667, 0.3333, 0.3895], ["Ga", 0.8333, 0.6667, 0.3895], ["Ga", 0.8333, 0.1667, 0.3895], ["N", 0.1667, 0.6667, 0.3753], ["N", 0.3333, 1.0, 0.3753], ["N", 0.1667, 0.1667, 0.3753], ["N", 0.3333, 0.5, 0.3753], ["N", 0.5, 0.8333, 0.3753], ["N", 0.5, 0.3333, 0.3753], ["N", 0.6667, 0.6667, 0.3753], ["N", 0.8333, 1.0, 0.3753], ["N", 0.6667, 0.1667, 0.3753], ["N", 0.8333, 0.5, 0.3753], ["N", 0.0, 0.8333, 0.3753], ["N", 1.0, 0.3333, 0.3753], ["H", 0.3333, 1.0, 0.3529], ["H", 0.1667, 0.1667, 0.3529], ["H", 0.3333, 0.5, 0.3529], ["H", 0.5, 0.8333, 0.3529], ["H", 0.6667, 0.6667, 0.3529], ["H", 0.6667, 0.1667, 0.3529], ["H", 0.8333, 0.5, 0.3529], ["H", 0.0, 0.8333, 0.3529], ["H", 1.0, 0.3333, 0.3529], ["Ga", 0.0029, 0.5062, 0.001], ["Ga", 0.164, 0.8302, 0.0003], ["Ga", 0.9916, 0.9937, 0.9994], ["Ga", 0.1705, 0.3322, 0.0007], ["Ga", 0.3355, 0.6698, 0.9993], ["Ga", 0.3349, 0.1678, 0.0024], ["Ga", 0.5, 0.4992, 0.9994], ["Ga", 0.6644, 0.8427, 0.9986], ["Ga", 0.4997, 0.006, 0.9973], ["Ga", 0.6708, 0.3369, 0.0004], ["Ga", 0.8355, 0.6671, 0.001], ["Ga", 0.8361, 0.1663, 0.0017], ["N", 0.1696, 0.6676, 0.0149], ["N", 0.3321, 0.9991, 0.0136], ["N", 0.1625, 0.162, 0.0136], ["N", 0.3349, 0.5013, 0.0139], ["N", 0.4981, 0.8398, 0.0139], ["N", 0.5037, 0.3368, 0.0148], ["N", 0.6666, 0.6708, 0.0118], ["N", 0.8313, 0.9989, 0.0155], ["N", 0.667, 0.1675, 0.0135], ["N", 0.8355, 0.5021, 0.015], ["N", 0.0007, 0.8337, 0.0147], ["N", 0.0051, 0.3382, 0.0136], ["Ga", 0.1676, 0.6669, 0.0574], ["Ga", 0.3336, 0.9991, 0.0569], ["Ga", 0.1652, 0.1654, 0.0571], ["Ga", 0.3337, 0.5008, 0.057], ["Ga", 0.4998, 0.8348, 0.0566], ["Ga", 0.5011, 0.3347, 0.0575], ["Ga", 0.6665, 0.6678, 0.0562], ["Ga", 0.8327, 0.9991, 0.0576], ["Ga", 0.6658, 0.1659, 0.0568], ["Ga", 0.8336, 0.5002, 0.0576], ["Ga", 0.0006, 0.8339, 0.0573], ["Ga", 0.001, 0.3344, 0.0571], ["N", 0.0, 0.5, 0.0714], ["N", 0.1667, 0.8333, 0.0714], ["N", 0.0, 0.0, 0.0714], ["N", 0.1667, 0.3333, 0.0714], ["N", 0.3333, 0.6667, 0.0714], ["N", 0.3333, 0.1667, 0.0714], ["N", 0.5, 0.5, 0.0714], ["N", 0.6667, 0.8333, 0.0714], ["N", 0.5, 0.0, 0.0714], ["N", 0.6667, 0.3333, 0.0714], ["N", 0.8333, 0.6667, 0.0714], ["N", 0.8333, 0.1667, 0.0714], ["Ga", 0.0, 0.5, 0.1145], ["Ga", 0.1667, 0.8333, 0.1145], ["Ga", 0.0, 0.0, 0.1145], ["Ga", 0.1667, 0.3333, 0.1145], ["Ga", 0.3333, 0.6667, 0.1145], ["Ga", 0.3333, 0.1667, 0.1145], ["Ga", 0.5, 0.5, 0.1145], ["Ga", 0.6667, 0.8333, 0.1145], ["Ga", 0.5, 0.0, 0.1145], ["Ga", 0.6667, 0.3333, 0.1145], ["Ga", 0.8333, 0.6667, 0.1145], ["Ga", 0.8333, 0.1667, 0.1145], ["N", 0.1667, 0.6667, 0.1286], ["N", 0.3333, 1.0, 0.1286], ["N", 0.1667, 0.1667, 0.1286], ["N", 0.3333, 0.5, 0.1286], ["N", 0.5, 0.8333, 0.1286], ["N", 0.5, 0.3333, 0.1286], ["N", 0.6667, 0.6667, 0.1286], ["N", 0.8333, 1.0, 0.1286], ["N", 0.6667, 0.1667, 0.1286], ["N", 0.8333, 0.5, 0.1286], ["N", 0.0, 0.8333, 0.1286], ["N", 1.0, 0.3333, 0.1286], ["Ga", 0.1667, 0.6667, 0.1717], ["Ga", 0.3333, 1.0, 0.1717], ["Ga", 0.1667, 0.1667, 0.1717], ["Ga", 0.3333, 0.5, 0.1717], ["Ga", 0.5, 0.8333, 0.1717], ["Ga", 0.5, 0.3333, 0.1717], ["Ga", 0.6667, 0.6667, 0.1717], ["Ga", 0.8333, 1.0, 0.1717], ["Ga", 0.6667, 0.1667, 0.1717], ["Ga", 0.8333, 0.5, 0.1717], ["Ga", 0.0, 0.8333, 0.1717], ["Ga", 1.0, 0.3333, 0.1717], ["N", 0.0, 0.5, 0.1858], ["N", 0.1667, 0.8333, 0.1858], ["N", 0.0, 0.0, 0.1858], ["N", 0.1667, 0.3333, 0.1858], ["N", 0.3333, 0.6667, 0.1858], ["N", 0.3333, 0.1667, 0.1858], ["N", 0.5, 0.5, 0.1858], ["N", 0.6667, 0.8333, 0.1858], ["N", 0.5, 0.0, 0.1858], ["N", 0.6667, 0.3333, 0.1858], ["N", 0.8333, 0.6667, 0.1858], ["N", 0.8333, 0.1667, 0.1858], ["Ga", 0.0, 0.5, 0.229], ["Ga", 0.1667, 0.8333, 0.229], ["Ga", 0.0, 0.0, 0.229], ["Ga", 0.1667, 0.3333, 0.229], ["Ga", 0.3333, 0.6667, 0.229], ["Ga", 0.3333, 0.1667, 0.229], ["Ga", 0.5, 0.5, 0.229], ["Ga", 0.6667, 0.8333, 0.229], ["Ga", 0.5, 0.0, 0.229], ["Ga", 0.6667, 0.3333, 0.229], ["Ga", 0.8333, 0.6667, 0.229], ["Ga", 0.8333, 0.1667, 0.229], ["N", 0.1667, 0.6667, 0.2431], ["N", 0.3333, 1.0, 0.2431], ["N", 0.1667, 0.1667, 0.2431], ["N", 0.3333, 0.5, 0.2431], ["N", 0.5, 0.8333, 0.2431], ["N", 0.5, 0.3333, 0.2431], ["N", 0.6667, 0.6667, 0.2431], ["N", 0.8333, 1.0, 0.2431], ["N", 0.6667, 0.1667, 0.2431], ["N", 0.8333, 0.5, 0.2431], ["N", 0.0, 0.8333, 0.2431], ["N", 1.0, 0.3333, 0.2431], ["H", 0.3333, 1.0, 0.2656], ["H", 0.1667, 0.1667, 0.2656], ["H", 0.3333, 0.5, 0.2656], ["H", 0.5, 0.8333, 0.2656], ["H", 0.6667, 0.6667, 0.2656], ["H", 0.6667, 0.1667, 0.2656], ["H", 0.8333, 0.5, 0.2656], ["H", 0.0, 0.8333, 0.2656], ["H", 1.0, 0.3333, 0.2656], ["O", 0.8485, 0.6917, 0.6594], ["O", 0.2875, 0.8068, 0.7052], ["O", 0.3194, 0.987, 0.9119], ["O", 0.8286, 0.1641, 0.6579], ["O", 0.8011, 0.7572, 0.8217], ["O", 0.3196, 0.7605, 0.7925], ["Ge", 0.0396, 0.8593, 0.6773], ["O", 0.6579, 0.0575, 0.8885], ["O", 0.7039, 0.7337, 0.9201], ["O", 0.6391, 0.8661, 0.9591], ["Ge", 0.7385, 0.3602, 0.9253], ["O", 0.2635, 0.0812, 0.8607], ["Ge", 0.8294, 0.9393, 0.8674], ["O", 0.8677, 0.0281, 0.9022], ["O", 0.8559, 0.0751, 0.8423], ["Ge", 0.2898, 0.9557, 0.7197], ["Ge", 0.474, 0.2282, 0.6833], ["O", 0.814, 0.3016, 0.7103], ["Ge", 0.5483, 0.8944, 0.8736], ["Sc", 0.4376, 0.2579, 0.8697], ["Sc", 0.0578, 0.5595, 0.8731], ["O", 0.7148, 0.6103, 0.7668], ["O", 0.6292, 0.9186, 0.7986], ["O", 0.4678, 0.0511, 0.7908], ["O", 0.458, 0.7979, 0.9054], ["O", 0.9989, 0.4655, 0.6615], ["O", 0.7888, 0.5009, 0.8185], ["O", 0.3796, 0.5445, 0.7097], ["O", 0.5114, 0.654, 0.7603], ["Ge", 0.6902, 0.8481, 0.6944], ["O", 0.9938, 0.7353, 0.7901], ["O", 0.0041, 0.5127, 0.9593], ["O", 0.0297, 0.2555, 0.7003], ["O", 0.9378, 0.9554, 0.9605], ["O", 0.1783, 0.3243, 0.9586], ["O", 0.0848, 0.2134, 0.7978], ["Sc", 0.0119, 0.3482, 0.9417], ["Ge", 0.2357, 0.4188, 0.8766], ["Ge", 0.9353, 0.1304, 0.7285], ["O", 0.6505, 0.8173, 0.8632], ["O", 0.4819, 0.029, 0.9554], ["O", 0.3526, 0.6666, 0.6593], ["Ge", 0.3326, 0.3543, 0.9386], ["O", 0.3534, 0.6863, 0.9591], ["Sc", 0.1471, 0.6851, 0.7702], ["O", 0.4563, 0.0986, 0.7105], ["O", 0.8476, 0.9719, 0.7099], ["O", 0.6765, 0.3486, 0.9606], ["Ge", 0.4336, 0.1854, 0.7849], ["Ge", 0.4658, 0.9037, 0.8068], ["O", 0.8664, 0.9359, 0.7739], ["Ge", 0.8333, 0.5752, 0.784], ["Sc", 0.8447, 0.096, 0.7973], ["Sc", 0.3223, 0.8222, 0.9338], ["O", 0.154, 0.7961, 0.9603], ["O", 0.6923, 0.4679, 0.7122], ["Ge", 0.7471, 0.3309, 0.829], ["O", 0.6207, 0.298, 0.661], ["Ge", 0.914, 0.3081, 0.6808], ["O", 0.3545, 0.1992, 0.9624], ["O", 0.3469, 0.3668, 0.8575], ["Ge", 0.3426, 0.5611, 0.7474], ["Sc", 0.6914, 0.7708, 0.7873], ["O", 0.1426, 0.6992, 0.9082], ["Ge", 0.7857, 0.6287, 0.6957], ["Sc", 0.5082, 0.6784, 0.933], ["Sc", 0.8976, 0.221, 0.8781], ["Sc", 0.7284, 0.0363, 0.9316], ["Ge", 0.8617, 0.81, 0.9379], ["O", 0.059, 0.7439, 0.8516], ["O", 0.3385, 0.2398, 0.9123], ["O", 0.2188, 0.358, 0.6592], ["O", 0.3324, 0.397, 0.757], ["O", 0.4421, 0.8966, 0.8455], ["O", 0.1912, 0.8661, 0.7509], ["O", 0.1853, 0.5501, 0.7502], ["O", 0.0263, 0.0, 0.6601], ["O", 0.0631, 0.4018, 0.9006], ["O", 0.7748, 0.2437, 0.7997], ["Ge", 0.3649, 0.5151, 0.6726], ["O", 0.8627, 0.6697, 0.9602], ["O", 0.344, 0.2535, 0.8057], ["O", 0.5097, 0.5215, 0.6569], ["O", 0.6697, 0.8442, 0.6572], ["O", 0.5775, 0.258, 0.8413], ["O", 0.2795, 0.1184, 0.7609], ["O", 0.5463, 0.8571, 0.7073], ["O", 0.1701, 0.9958, 0.7024], ["O", 0.879, 0.3707, 0.8559], ["O", 0.5693, 0.2595, 0.9088], ["O", 0.6705, 0.6881, 0.7072], ["Sc", 0.7664, 0.303, 0.7513], ["O", 0.8165, 0.2578, 0.9188], ["Ge", 0.4198, 0.8322, 0.6809], ["Sc", 0.1889, 0.1882, 0.6887], ["O", 0.5746, 0.3144, 0.764], ["O", 0.4765, 0.4942, 0.9582], ["O", 0.0902, 0.1345, 0.7408], ["O", 0.0917, 0.2475, 0.867], ["O", 0.3388, 0.4806, 0.9112], ["Ge", 0.2178, 0.2378, 0.7733], ["Ge", 0.4212, 0.1402, 0.9329], ["Ge", 0.9775, 0.8151, 0.8285], ["O", 0.9102, 0.5003, 0.7625], ["O", 0.9515, 0.7567, 0.7094], ["O", 0.0952, 0.9755, 0.81], ["O", 0.398, 0.3096, 0.7046], ["O", 0.2213, 0.5521, 0.8588], ["O", 0.848, 0.1681, 0.7548], ["Ge", 0.0062, 0.6624, 0.9368], ["O", 0.8653, 0.1684, 0.9624], ["O", 0.994, 0.8098, 0.9163], ["Sc", 0.55, 0.4783, 0.7386], ["O", 0.9793, 0.9241, 0.8621], ["Sc", 0.0551, 0.9389, 0.7668], ["Sc", 0.1673, 0.1639, 0.8373], ["Sc", 0.1473, 0.9031, 0.8839], ["O", 0.3263, 0.1621, 0.6585], ["O", 0.4633, 0.9657, 0.6567], ["O", 0.8675, 0.5246, 0.9117], ["O", 0.1404, 0.8106, 0.6572]]}, "definitions": "The barrier for holes is the channel's valence edge less the insulator's, and that for electrons is the insulator's conduction edge less the channel's. By our own rule, the glass's valence edge passes over one filled level for every 20 anions, which in oxides usually puts it 0.2 to 0.7 eV under the highest, and with nitrogen can put it further. Its conduction edge passes over up to as many empty levels that are spread over fewer than ten atoms.", "run_times": ["r²SCAN and HSE06 on the channel's crystal (4 atoms): 11 s on 16 vCPUs (Intel Xeon).", "melt, quench and vibrations of the glass with PET-MAD, 6 runs (112 atoms): 1,187 to 1,273 s each on 4 vCPUs (Intel Xeon).", "r²SCAN relaxation of the glass in the DFT code, 6 runs (112 atoms): 120 to 561 s each on 16 vCPUs (AMD EPYC).", "levels of the glass in the DFT code, once with HSE06 and twice with dielectric-dependent PBE0, 6 runs (112 atoms): 342 to 912 s each on 16 vCPUs (AMD EPYC, Intel Xeon).", "melt and quench of the insulator on the channel with PET-MAD, 10 runs (289 atoms): 806 to 1,917 s each on 16 vCPUs (AMD EPYC, Intel Xeon).", "r²SCAN relaxation of the stack in the DFT code, 10 runs (379 atoms): 399 to 1,621 s each on 16 vCPUs (AMD EPYC, Intel Xeon)."]}